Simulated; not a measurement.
{"reaction": "[SnF₃(OH)₃]²⁻ + 2 H⁺ + 2 e⁻ ⇌ [SnF₃(OH)]²⁻ + 2 H₂O", "what": "Reduction of Sn(IV) with 3 × fluoride, at a net charge of −2, to Sn(II), with a proton for each electron", "ligand": {"name": "fluoride", "as_a_neutral_molecule": "HF", "SMILES_without_its_movable_protons,_and_with_its_donors_numbered": "[F-:1]"}, "about": "An equilibrium in water at 25 °C and infinite dilution, of the sort that decides what wet etches, cleans and polishes dissolve and keep in solution. A complex here has one central atom, and is given in its lowest form found, with whatever number of bound waters that has. Ions and ligands are crossed to fill series, so many of these species would really precipitate, polymerise or react further, or form too slowly to be seen, and none of that is considered.", "series": ["Reduction of M(IV) with 3 × fluoride, at a net charge of −2, to M(II), with a proton for each electron", "Reduction of Sn(IV) with 3 × L, at a net charge of −2, to Sn(II), with a proton for each electron", "Reduction of Sn(IV) with n × fluoride, at a net charge of −2, to Sn(II), with a proton for each electron", "Reduction of Sn(IV) with 3 × fluoride, at a net charge of q, to Sn(II), with a proton for each electron"], "method": {"solvent": "There are two models of the water, both inside a continuum. The fuller one gives each solute 12 explicit outer waters, beyond any that are bound to its centre. The other has no outer waters. The continuum has no hydrogen bonds, and hydrates small or highly charged ions too weakly, so without outer waters a reaction that neutralises charge is often too favourable by many powers of ten.", "structures": "The learned potential OrbMol-v2, with a cheap continuum and corrections from DFT, searched the number of bound waters, the donors, the protons' places, the shape and the conformation. The lowest forms were then relaxed in B3LYP-D4 by PySCF, in C-PCM water with SMD's radii, with def2-SVP on H to F, def2-TZVP on heavier atoms (less the main groups' f functions), and diffuse functions on N, chalcogens and halogens. They were ranked by their free energy in ωB97M-V, the main method, less 8 kJ/mol for each bound water, which is our estimate of its gain from outer waters. The lowest was given outer waters, as were any close second and any likely form with one or two more bound waters, which may last only among outer ones. The lowest of those was then taken, by that method and the potential's vibrations, or by DFT's own where those were in doubt. It's used in every method. The model with no outer waters uses the form from which that cluster was begun, which needn't be its own lowest. Except under its clusters, a species is described below as it is with no outer waters.", "outer_waters": "The learned potential searched about 250 arrangements of the outer waters on that form, and B3LYP-D4 relaxed the whole of the likeliest cluster in which the solute keeps its protons and ligands. Its vibrations are from one-sided differences of DFT's forces, less the potential's estimate of their anharmonic error. A solute X has the chemical potential of X(H₂O)₁₂, less that of (H₂O)₁₂ at a twelfth of the liquid's concentration. One minimum so stands for the liquid's many arrangements. Bound waters may come off as it relaxes, which leaves more than 12 outer ones, and those further ones are subtracted at water's own chemical potential. The solute's conformation isn't searched again among the waters, so it may keep an inner hydrogen bond that they would really open. A free ligand, or an ion with only water's ligands, usually has the mean of two or three independent searches. Any CCSD(T) value with outer waters is ωB97M-V's, plus what CCSD(T) changes in the reaction without them, in which each proton is for this counted as H₃O⁺ less H₂O. There is none if a species has another form among the waters.", "free_energies": "All methods share the terms for nuclear motion: a rigid rotor with B3LYP-D4's unscaled harmonic vibrations, from differences of its forces, with Grimme's free-rotor entropy for modes under about 100 cm⁻¹. Small imaginary wavenumbers, which waters' nearly free turns often give, count as real. The terms include the spin's multiplicity and the symmetry number, which for a complex and its clusters is that of its donors on the nearest ideal polyhedron, halved if it's chiral and its ligand isn't. A linear complex has the whole molecule's, if that is larger. Other forms, conformers and orbital degeneracy aren't counted. Solutes are at 1 mol/L, and water is the pure liquid.", "energies": "Final energies are single points by PySCF, in the def2-TZVPD basis with density fitting, in SMD's continuum of water at 25 °C, with SMD18's radii for Br and I and at least 2 Å for each metal. Elements past Kr have def2's scalar-relativistic core potentials, and there is no other relativity, no spin–orbit coupling and no counterpoise correction. The second continuum is C-PCM, with 1.2 times the van der Waals radii (1.32 Å for H, and at least 2.4 Å for metals) and no surface tensions. The values in a vacuum are on the same structures. There most ions with two or more negative charges don't bind their last electrons, which only the basis holds in. CCSD(T) is a composite estimate of its basis limit in a vacuum, with ωB97M-V's solvation energy added: Hartree–Fock in quadruple zeta, MP2's correlation extrapolated from triple and quadruple zeta (both by PySCF), and Psi4's DLPNO-CCSD(T) less its local MP2 in triple zeta, with its normal cut-offs, but for a tight one on pairs and looser ones on triples. The bases are jun-cc-pV(n+d)Z for H, B to F and Al to Cl, cc-pwCVnZ for the d block, and aug-cc-pwCVnZ less its highest diffuse shell for the heavier p block, with core potentials from Cu on. The d block's outer cores and the heavier p block's d shells are correlated, and other cores are frozen. On 14 small reactions of ours, the local approximation was 0.014 eV (0.6% of their mean size) from canonical CCSD(T) on average, and at most 0.04 eV (3%), and bound every complex a little too weakly.", "water": "With outer waters, a water molecule's chemical potential is the step from (H₂O)₁₂ to (H₂O)₁₃, by the means of about 16 searches of each. Without them, it's that of one molecule in the continuum, at 55.34 mol/L.", "electrons": "The electron is at the standard hydrogen electrode, with H₂ gas at 1 bar calculated in the same method.", "properties": "Charges, spins and Wiberg's bond orders are of ωB97M-V's orbitals in SMD, in intrinsic atomic orbitals that are built on the free atoms' Hartree–Fock orbitals. The frontier levels are that calculation's too, where the lowest empty one is often a diffuse state, and the dipole is about the centre of mass.", "tests": "Of 464 species that were searched again with twice the starts, 13 came out over 14 kJ/mol lower with outer waters, which is 2.5 powers of ten in a constant, and 13 as much higher. The largest fall was 25 kJ/mol. Of 925 searches of outer waters on ions that had several, 1 ended over 25 kJ/mol above their middle one, or the lower of two. Such a stray is left out, but wouldn't be noticed in a complex with a ligand, which nearly always has only one. In 189 reactions with no outer waters, ωB97M-V/def2-QZVPPD was 2.9 kJ/mol from the main method on average (4.2% of their free energies' mean size). In 189 reactions with no outer waters, ωB97M-V by Psi4 was 0.9 kJ/mol from the main method on average (1.3% of their free energies' mean size).", "runs": "The runs below include those on rival forms, whose warnings needn't apply to the forms that are used."}, "results": [{"model": "with 12 outer waters", "equation": "[SnF₃(OH)₃]²⁻ + 2 H⁺ + 2 e⁻ ⇌ [SnF₃(OH)]²⁻ + 2 H₂O", "known_error": "Against 76 potentials that were measured, or follow from measured constants, ωB97M-V's values with 12 outer waters were 0.20 V off on average (34% of their mean size), with a mean error of +0.12. The other methods' average misses were: PBE0-D3(BJ) 0.19, r²SCAN-D4 0.31, CCSD(T) 0.08 (on 12). Between like-charged cases that differ only in the ion or the ligand, the 104 changes were off by 35% of their measured mean size, and 96% of the 83 of 0.2 V or more had the right sign. Within one oxidation state, the 46 changes were off by 14% of their measured mean size, and 100% of the 35 of 0.2 V or more had the right sign. The check of ωB97M-V, whose marks were 0.3 V, 50% and 85%, was passed. For the 2 with this case's charges, the mean error was −0.12. For the 4 with this ion, the mean error was −0.08. Too few have this ligand to give an error for those.", "scatter": "Independent searches of one solute's outer waters scatter by about 6 kJ/mol, which here is a standard deviation of about 0.04 in the value.", "standard potential against the hydrogen electrode, in V": {"ωB97M-V": 0.01, "PBE0-D3(BJ)": 0.14, "r²SCAN-D4": -0.02, "CCSD(T)": -0.07}, "agreement": "The 4 methods differ in sign, and span 0.21. They share the structures and the model of the water, whose errors aren't in that spread."}, {"model": "with no outer waters", "equation": "[SnF₃(OH)₃]²⁻ + 2 H⁺ + 2 e⁻ ⇌ [SnF₃(OH)]²⁻ + 2 H₂O", "known_error": "Against 76 potentials that were measured, or follow from measured constants, ωB97M-V's values with no outer waters were 0.47 V off on average (83% of their mean size), with a mean error of +0.43. The other methods' average misses were: PBE0-D3(BJ) 0.36, r²SCAN-D4 0.27, LC-ωPBE-D3(BJ) 0.44, CCSD(T) 0.29 (on 12). Between like-charged cases that differ only in the ion or the ligand, the 104 changes were off by 29% of their measured mean size, and 99% of the 83 of 0.2 V or more had the right sign. Within one oxidation state, the 46 changes were off by 18% of their measured mean size, and 100% of the 35 of 0.2 V or more had the right sign. The check of ωB97M-V, whose marks were 0.3 V, 50% and 85%, was missed. For the 2 with this case's charges, the mean error was −0.19. For the 4 with this ion, the mean error was +0.70. Too few have this ligand to give an error for those.", "standard potential against the hydrogen electrode, in V": {"ωB97M-V": -0.08, "PBE0-D3(BJ)": -0.01, "r²SCAN-D4": -0.17, "LC-ωPBE-D3(BJ)": -0.15, "CCSD(T)": -0.16}, "agreement": "The 5 methods agree in sign, and span 0.16. They share the structures and the model of the water, whose errors aren't in that spread.", "in_another_continuum": {"ωB97M-V in C-PCM": -0.06}}], "change_per_unit_of_pH_V": -0.059, "free_energy's_parts_kJ_per_mol, with H₂ as the reductant": {"ωB97M-V energy in a vacuum": 86.7, "ωB97M-V SMD solvation": -63.3, "B3LYP-D4 nuclear motion, with spin and symmetry": -8.9, "total with no outer waters": 14.5, "ωB97M-V change to the model with outer waters": -16.8, "total with 12 outer waters": -2.3}, "species": [{"species": "[SnF₃(OH)₃]²⁻", "spin": "singlet", "coordination_number": 6, "shape": "octahedral", "opposite_each_other": ["F and F", "F and OH", "OH and OH"], "bonds_to_the_centre": [{"donor": "F", "B3LYP-D4_lengths_Å": [2.049, 2.053, 2.057], "ωB97M-V_bond_orders": [0.41, 0.41, 0.41]}, {"donor": "OH", "B3LYP-D4_lengths_Å": [2.048, 2.055, 2.057], "ωB97M-V_bond_orders": [0.56, 0.55, 0.54]}], "ωB97M-V_charges_e": {"Sn": 2.01, "F, on average": -0.72, "OH, on average": -0.62}, "most_positive_proton": {"on": "O", "ωB97M-V_charge_e": 0.38, "B3LYP-D4_bond_length_Å": 0.969}, "ωB97M-V_levels_eV": {"highest filled": -10.301, "lowest empty": 0.572}, "ωB97M-V_dipole_D": 2.5, "ωB97M-V_SMD_solvation_energy_kJ_per_mol": -883.0, "CCSD_T1_diagnostic": 0.0152, "B3LYP-D4_zero_point_energy_kJ_per_mol": 113.2, "symmetry_number": 2, "searched": {"relaxations by the learned potential": 352, "constitutions ranked by DFT": 5, "forms that DFT began to relax": 9}, "B3LYP-D4_harmonic_wavenumbers_cm⁻¹": "128 134 140 168 177 197 207 213 221 224 231 234 400 413 453 488 522 527 799 816 834 3795 3802 3803", "B3LYP-D4_atoms_Å": "Sn 0.000 0.000 0.000; F -1.250 -1.239 1.056; F -1.020 1.585 0.804; F 1.016 -1.680 -0.611; O 1.262 0.141 1.615; O 1.137 1.228 -1.196; O -1.301 -0.131 -1.577; H 1.905 -0.583 1.575; H 1.920 1.520 -0.704; H -2.049 -0.694 -1.327", "its_clusters_with_outer_waters": [{"hydrogen_bonds_given_to_the_outer_waters": 3, "hydrogen_bonds_taken_from_them": 8, "ωB97M-V_charge_on_them_e": -0.44, "B3LYP-D4_bonds_to_the_centre_Å": {"F": [2.051, 2.059, 2.086], "OH": [2.035, 2.039, 2.043]}, "ωB97M-V_chemical_potential_less_that_with_no_outer_waters_kJ_per_mol": -22.5}], "the_first_cluster's_B3LYP-D4_atoms_Å": "Sn 0.000 0.000 0.000; F -0.861 -1.539 1.062; F -0.802 1.280 1.388; F 0.807 -1.455 -1.258; O 1.644 -0.153 1.195; O 0.761 1.505 -1.154; O -1.673 0.106 -1.153; H 2.414 -0.429 0.661; H 1.636 1.840 -0.855; H -2.325 -0.580 -0.915; O 2.092 4.152 1.529; H 2.334 5.026 1.869; H 1.101 4.159 1.424; O 1.034 1.490 -3.795; H 0.957 1.449 -2.799; H 1.420 2.368 -3.957; O -0.578 3.958 1.158; H -0.691 2.988 1.287; H -0.609 4.065 0.179; O -0.356 3.906 -1.597; H -0.041 2.973 -1.448; H -1.171 3.826 -2.147; O 1.180 -1.318 -3.973; H 1.231 -0.348 -4.091; H 1.007 -1.415 -3.014; O -2.620 3.520 -3.144; H -2.612 4.030 -3.968; H -2.356 2.597 -3.408; O -3.250 -2.122 0.006; H -3.948 -1.769 0.578; H -2.419 -2.008 0.522; O 3.139 2.919 -0.727; H 2.862 3.440 -1.511; H 2.830 3.441 0.047; O -1.748 1.014 -3.687; H -1.727 0.639 -2.765; H -0.805 1.205 -3.882; O 1.992 4.199 -2.994; H 2.211 5.108 -3.247; H 1.105 4.249 -2.558; O 2.499 1.741 2.951; H 2.391 2.604 2.501; H 2.171 1.074 2.296; O 3.496 -1.117 -0.911; H 2.580 -1.319 -1.197; H 3.734 -0.318 -1.405"}, {"species": "[SnF₃(OH)]²⁻", "spin": "singlet", "coordination_number": 4, "shape": "seesaw", "opposite_each_other": ["F and F"], "bonds_to_the_centre": [{"donor": "F", "B3LYP-D4_lengths_Å": [2.118, 2.243, 2.287], "ωB97M-V_bond_orders": [0.42, 0.33, 0.31]}, {"donor": "OH", "B3LYP-D4_lengths_Å": [2.127], "ωB97M-V_bond_orders": [0.56]}], "ωB97M-V_charges_e": {"Sn": 1.03, "F, on average": -0.79, "OH": -0.68}, "most_positive_proton": {"on": "O", "ωB97M-V_charge_e": 0.359, "B3LYP-D4_bond_length_Å": 0.97}, "ωB97M-V_levels_eV": {"highest filled": -8.021, "lowest empty": 1.187}, "ωB97M-V_dipole_D": 5.88, "ωB97M-V_SMD_solvation_energy_kJ_per_mol": -884.7, "CCSD_T1_diagnostic": 0.0183, "B3LYP-D4_zero_point_energy_kJ_per_mol": 40.8, "symmetry_number": 1, "searched": {"relaxations by the learned potential": 352, "constitutions ranked by DFT": 8, "forms that DFT began to relax": 10}, "B3LYP-D4_harmonic_wavenumbers_cm⁻¹": "97 102 164 177 190 220 272 319 360 419 730 3775", "B3LYP-D4_atoms_Å": "Sn 0.000 0.000 0.000; F 0.277 -2.086 -0.239; F 0.821 0.127 -2.130; F -0.034 -0.466 2.194; O 2.061 0.337 0.407; H 2.464 0.467 -0.466", "its_clusters_with_outer_waters": [{"hydrogen_bonds_given_to_the_outer_waters": 1, "hydrogen_bonds_taken_from_them": 8, "ωB97M-V_charge_on_them_e": -0.6, "B3LYP-D4_bonds_to_the_centre_Å": {"F": [2.115, 2.258, 2.428], "OH": [2.122]}, "ωB97M-V_chemical_potential_less_that_with_no_outer_waters_kJ_per_mol": -57.4}], "the_first_cluster's_B3LYP-D4_atoms_Å": "Sn 0.000 0.000 0.000; F -0.983 -1.873 -0.044; F 0.690 -0.769 -2.197; F -0.464 -0.165 2.204; O 1.873 -0.794 0.604; H 2.577 -0.693 -0.073; O 4.122 -0.491 -1.147; H 3.696 -0.065 -1.924; H 4.225 -1.436 -1.406; O 0.373 -2.091 3.866; H 0.043 -1.385 3.259; H 1.154 -1.690 4.310; O 2.036 -3.159 1.852; H 2.039 -2.292 1.355; H 1.452 -2.953 2.616; O 2.624 0.664 -3.207; H 1.850 0.126 -2.892; H 2.834 0.315 -4.086; O 0.540 1.959 3.375; H 0.294 2.728 2.840; H 0.086 1.189 2.943; O 0.293 -4.194 -0.006; H 0.954 -3.966 0.693; H -0.277 -3.388 -0.022; O 1.540 -3.290 -2.272; H 1.129 -3.697 -1.467; H 1.259 -2.341 -2.229; O 2.912 0.632 2.663; H 2.171 1.230 2.904; H 2.546 0.098 1.904; O 2.762 -1.000 4.836; H 2.699 -0.413 5.604; H 2.873 -0.392 4.057; O -1.415 -1.168 -3.731; H -0.628 -0.958 -3.164; H -1.351 -0.562 -4.484; O 4.207 -3.199 -1.781; H 4.671 -3.411 -2.604; H 3.241 -3.282 -1.999; O -0.426 -3.768 -4.257; H 0.305 -3.718 -3.601; H -0.855 -2.889 -4.170"}], "run_times": ["a search by a learned potential (OrbMol-v2, with a cheap continuum), with single points by B3LYP-D4 in C-PCM water in PySCF, 3 runs (3 to 12 atoms): 18 to 73 s each on 8 vCPUs (AMD EPYC).", "relaxation of the likeliest forms by B3LYP-D4 in C-PCM water, in PySCF, 4 runs (3 to 10 atoms): 17 to 287 s each on 4 vCPUs (AMD EPYC, Intel Xeon).", "a search by a learned potential (OrbMol-v2, with a cheap continuum), with single points and forces by B3LYP-D4 in C-PCM water in PySCF, 2 runs (10 to 12 atoms): 93 to 126 s each on 8 vCPUs (AMD EPYC, Intel Xeon).", "vibrations by B3LYP-D4 in C-PCM water, in PySCF, 4 runs (2 to 10 atoms): 5 to 205 s each on 4 vCPUs (AMD EPYC, Intel Xeon).", "def2-TZVPD single points in PySCF, in four functionals in SMD water, and in ωB97M-V also in C-PCM and a vacuum, 7 runs (2 to 10 atoms): 5 to 180 s each on 4 vCPUs (AMD EPYC, Intel Xeon).", "a search of outer waters by a learned potential (OrbMol-v2, with a cheap continuum), 2 runs (42 to 46 atoms): 506 to 701 s each on 32 vCPUs (AMD EPYC).", "relaxation with outer waters by B3LYP-D4 in C-PCM water, in PySCF, 2 runs (42 to 46 atoms): 782 to 941 s each on 16 vCPUs (Intel Xeon).", "vibrations with outer waters by B3LYP-D4 in C-PCM water, in PySCF, 3 runs (42 to 46 atoms): 1,127 to 1,869 s each on 32 vCPUs (AMD EPYC, Intel Xeon).", "def2-TZVPD single points in PySCF, in three functionals in SMD water, 2 runs (42 to 46 atoms): 520 to 1,088 s each on 16 vCPUs (Intel Xeon).", "a search for forms with more bound waters by a learned potential (OrbMol-v2, with a cheap continuum), with single points by B3LYP-D4 in C-PCM water in PySCF (9 atoms): 20 s on 8 vCPUs (AMD EPYC).", "relaxation by B3LYP-D4 in C-PCM water, in PySCF (2 atoms): 17 s on 4 vCPUs (AMD EPYC)."]}